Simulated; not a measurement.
{"formula": "Ba2Ag4AuGa3", "space_group": "P-4m2", "property": "Mössbauer parameters", "of": {"nucleus": "197Au"}, "method": {"name": "r²SCAN", "program": "dft", "known_error": "Those of linear gold(I) were 11 to 38% too small, and those of square-planar gold(III) up to 1.9 mm/s off, most of all where the measured one is near zero."}, "notes": ["Spin–orbit coupling is left out, which can move the gradients at and beside Au. In our tests it moved some heavy elements' by next to nothing, and Bi's in Bi₂Se₃ by over half.", "The line was fitted to shifts from −1.47 to +2.45 mm/s, so one outside that range may be further off."], "structure": {"cell": {"a": 4.752, "c": 10.532}, "sites": [["Ba", "2g", 0, 0.5, 0.2573], ["Ag", "1a", 0, 0, 0], ["Ag", "1b", 0.5, 0.5, 0], ["Ag", "2g", 0, 0.5, 0.6362], ["Au", "1c", 0.5, 0.5, 0.5], ["Ga", "1d", 0, 0, 0.5], ["Ga", "2g", 0, 0.5, 0.8882]], "relaxed_in": "r²SCAN", "starting_structure": "a calculated one from the Alexandria database"}, "values": {"sites": {"Au": {"isomer_shift_mm_per_s": null, "quadrupole_splitting_mm_per_s": 1.7, "Vzz_1e21_V_per_m2": 16.0, "asymmetry": 0, "Vzz_axis": "along c"}}}, "ground_state": {"method": "r²SCAN", "program": "dft", "energy_above_hull_meV_per_atom": 84, "magnetic_order": "none"}, "notes_on_the_results": {"notes": ["The parameters are for atoms at rest. Velocities are for the γ ray of 77.3 keV. The splitting has the sign of eQVzz, for the ground level's tabulated quadrupole moment Q of +547 mb (Stone, IAEA, INDC(NDS)-0833, 2021).", "At Au the isomer shift comes out as +4.22 mm/s.", "By Löwdin's projections in the DFT code, Au's d orbitals hold 9.74 electrons, and dxy + dx²−y² − (dxz + dyz)/2 − dz² is −0.01, with z along the axis of Vzz. These counts move charge from anions to cations, so they compare only between sites with like neighbours, and to about 0.03 electron. A positive imbalance makes Vzz more positive, but uneven p orbitals, which aren't counted, often outweigh it.", "The isomer shift is against a source in Pt, from the density at the nucleus by a straight line that is fitted to the measured shifts of 12 sites. It misses those by nearly a fifth of their range, so the shift isn't given as a value."]}, "run_times": {"this_property": ["r²SCAN single point with electric field gradients (10 atoms, 1,620 k-points): 2.8 min on 4 vCPUs (Intel Xeon).", "r²SCAN single point with electric field gradients on a coarser k-mesh as a check (10 atoms, 768 k-points): 39 s on 4 vCPUs (Intel Xeon).", "r²SCAN single point (10 atoms, 384 k-points): 36 s on 4 vCPUs (AMD EPYC).", "Together these used 16 vCPU-minutes."]}}